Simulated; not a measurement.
{"formula": "Na2Zn2Si2O7", "space_group": "Ama2", "property": "lattice thermal conductivity", "of": {"temperature_K": 300}, "method": {"name": "the phonons' Boltzmann equation with three-phonon, four-phonon and isotope scattering, and wave-like tunnelling between branches, on forces from r²SCAN", "program": "The DFT code, phono3py 4.13 and FourPhonon 1.3, with our own scripts for the force constants", "known_error": "In our test of r²SCAN near 300 K on 44 crystals that are bonded in three dimensions, it lay typically 13% above single crystals' measured values and 50% above polycrystals', and one in ten was off by a factor of 2."}, "notes": ["The crystal is taken as perfectly ordered, and any mixing of its elements on one kind of site, as in a solid solution, would usually lower the conductivity, and greatly if their masses differ widely.", "The conductivity is a mean over directions, for the perfect lattice as it is at 0 K, whether or not that survives to this temperature.", "The force constants were fitted to the forces in 70 randomly displaced supercells, with Born charges found by perturbation theory with r²SCAN.", "The strongest bonds set the cubic forces' share, which says little of a loosely held atom.", "The carriers' medians are weighted by the heat that each mode carries, and that of the free path needn't be the product of the other two. These medians follow whichever modes still carry the heat, so more scattering can raise them.", "Branches are counted from the lowest at each wavevector.", "The phonons' mesh has 210 wavevectors, and a listed mode's share of the heat is that of all its equivalent wavevectors together. The modes nearest Γ also stand for the longer waves that the mesh misses, so their shares, and those of the lowest frequencies, depend on the mesh. The four-phonon rates are sampled at random, so the lifetime and share of a mode that is scattered mostly that way can be far off.", "Tunnelling between branches is in the conductivity, and is left out of the shares of the heat and of the medians.", "An element's sites are numbered in the order in which the structure lists them.", "Wavevectors q are in the reciprocal axes of the conventional cell.", "The remaining notes are on the crystal's structure and ground state.", "The gap in r²SCAN is typically 20 to 30% too narrow, by our tests."], "structure": {"cell": {"a": 13.634, "b": 9.2, "c": 5.089}, "sites": [["Na", "4a", 0, 0, 0], ["Na", "4b", 0.25, 0.0361, 0.0139], ["Zn", "8c", 0.0801, 0.2141, 0.5474], ["Si", "8c", 0.1403, 0.3787, 0.0407], ["O", "4b", 0.25, 0.312, 0.1173], ["O", "8c", 0.0625, 0.2636, 0.1735], ["O", "8c", 0.1271, 0.3875, 0.7266], ["O", "8c", 0.1285, 0.036, 0.6785]], "relaxed_in": "r²SCAN", "starting_structure": "a calculated one from the Materials Project"}, "values": {"conductivity_W_per_m_K": 2.6, "conductivity_by_axis_W_per_m_K": {"a": 2.6, "b": 2.2, "c": 3.0}, "isotopically_pure_conductivity_W_per_m_K": 2.6, "conductivity_in_100_nm_grains_W_per_m_K": 2.0, "conductivity_by_axis_within_one_100_nm_grain_W_per_m_K": {"a": 1.9, "b": 1.7, "c": 2.3}, "frequency_below_which_heat_is_carried_in_100_nm_grains_cm-1": {"50%": 62, "90%": 147}, "percent_of_heat_by_the_lowest_three_branches_in_100_nm_grains": 60, "lattice_thermal_diffusivity_mm2_per_s": 1.1, "isochoric_heat_capacity_MJ_per_m3_K": 2.42, "heat_carriers": {"median_free_path_nm": 25, "median_speed_km_per_s": 3.0, "median_lifetime_ps": 7.8, "percent_of_heat_capacity_that_carries_half_the_heat": 0.53}, "frequency_below_which_heat_is_carried_cm-1": {"50%": 57, "90%": 110}, "percent_of_heat_by_frequency_cm-1": {"0 to 40": 28, "40 to 60": 25, "60 to 80": 25, "80 to 100": 9, "100 to 120": 5, "120 to 140": 1, "140 to 160": 1, "160 to 180": 1, "180 to 200": 1, "over 200": 5}, "percent_of_heat_by_branch": {"1": 26, "2": 26, "3": 12, "4": 6, "5": 14, "6": 2, "7 to 78": 14}, "modes_that_carry_the_most_heat": [{"branch": 5, "at": "q = (1/3, 0, 0)", "equivalent_wavevectors": 2, "frequency_cm-1": 55, "speed_km_per_s": 6.2, "lifetime_ps": 16, "percent_of_heat": 6.8}, {"branch": 1, "at": "q = (0, 0, 1/7)", "equivalent_wavevectors": 2, "frequency_cm-1": 26, "speed_km_per_s": 3.1, "lifetime_ps": 37, "percent_of_heat": 4.2}, {"branch": 3, "at": "q = (0, 0, 1/7)", "equivalent_wavevectors": 2, "frequency_cm-1": 62, "speed_km_per_s": 6.1, "lifetime_ps": 8.5, "percent_of_heat": 3.8}, {"branch": 1, "at": "q = (1/3, 0, 0)", "equivalent_wavevectors": 2, "frequency_cm-1": 24, "speed_km_per_s": 3.0, "lifetime_ps": 32, "percent_of_heat": 3.2}, {"branch": 2, "at": "q = (1/3, 1/5, 1/7)", "equivalent_wavevectors": 8, "frequency_cm-1": 52, "speed_km_per_s": 3.0, "lifetime_ps": 11, "percent_of_heat": 3.1}, {"branch": 2, "at": "q = (1/3, 0, 1/7)", "equivalent_wavevectors": 4, "frequency_cm-1": 49, "speed_km_per_s": 3.3, "lifetime_ps": 14, "percent_of_heat": 3.0}, {"branch": 2, "at": "q = (0, 1/5, 0)", "equivalent_wavevectors": 2, "frequency_cm-1": 25, "speed_km_per_s": 3.3, "lifetime_ps": 31, "percent_of_heat": 2.9}, {"branch": 1, "at": "q = (1/3, 0, 1/7)", "equivalent_wavevectors": 4, "frequency_cm-1": 35, "speed_km_per_s": 3.1, "lifetime_ps": 17, "percent_of_heat": 2.9}], "heat_capacity_weighted_anharmonic_linewidth_percent_of_frequency": 2.9, "cubic_forces_at_classical_thermal_displacements_percent_of_harmonic": 16, "four_phonon_percent_of_heat_carrying_phonons_scattering": 16, "tunnelling_percent_of_conductivity": 14}, "ground_state": {"method": "r²SCAN", "program": "dft", "energy_above_hull_meV_per_atom": 0, "magnetic_order": "none"}, "notes_on_the_results": {"notes": ["The conductivity would be 18% higher without four-phonon scattering, and unchanged in the relaxation-time approximation.", "Our own correction for the longest sound waves, which phono3py's mesh samples poorly, gives 18% of the conductivity.", "The grains' walls are taken to scatter every phonon. The conductivity in grains includes 0.36 W/(m K) of tunnelling, which was calculated again with the walls' scattering added to the modes' widths. The values by axis within one grain include tunnelling.", "Tunnelling isn't calculated again for the mean values without four-phonon scattering and with one isotope of each element, but is held at 0.36 W/(m K).", "By the fitted force constants, the lowest optical mode at Γ is 66 cm⁻¹, with 45% of its kinetic energy on Zn, 34% on O (14% on O2 and 11% on O4) and 12% on Si; and the lowest mode of the waves that double the cell, at q = (1/2, 0, 0), is 36 cm⁻¹, with 38% of its kinetic energy on Zn, 31% on O, 16% on Na and 15% on Si. Under 40 cm⁻¹ the fit can be off by tens of cm⁻¹, and can hide a weak instability. A mode can be low because its atoms are heavy, so these shares needn't show which atom is held most loosely.", "A separate calculation of its harmonic spectrum, by frozen waves, found no imaginary mode at its own wavevectors."]}, "run_times": {"this_property": ["Drawing of randomly displaced supercells: 2 s on 4 vCPUs (Intel Xeon).", "r²SCAN single point, 68 runs: from 8 s (78 atoms, 4 k-points) to 28 s (130 atoms, 2×2×2 k-mesh) on 16 vCPUs (AMD EPYC), summing to 14 min.", "r²SCAN single point, 6 runs (78 atoms, 3 k-points): 18 to 20 s each on 4 vCPUs (AMD EPYC), summing to 1.9 min.", "r²SCAN DFPT permittivity and Born charges with their ground state (26 atoms, 30 k-points, further k-points of its own for the field's response): 19 s on 16 vCPUs (AMD EPYC).", "phono3py and FourPhonon, phonon Boltzmann transport with three-phonon scattering and randomly sampled four-phonon processes, after a fit of force constants to given forces (26 atoms, 210 three-phonon q-points): 6.1 min on 16 vCPUs (Intel Xeon).", "Together these used 5.5 vCPU-hours."]}}